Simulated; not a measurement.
{"formula": "Cs3Sr2CaCl9", "space_group": "P-3m1", "property": "effective masses", "method": {"name": "r²SCAN+rVV10 without spin–orbit coupling or phonons, as the bare bands' conductivity masses, averaged over each edge's carriers at 300 K", "program": "The DFT code and BoltzTraP2 26.3.1", "known_error": "In our tests against HSE06 with spin–orbit coupling, r²SCAN's mean masses were 8% off for the electrons of 12 semiconductors and 13% off for the holes of nine, which were mostly too light."}, "notes": ["A carrier's mass is the harmonic mean over directions.", "The distance to the next band is the least at one k-point, among the states within 0.1 eV of the edge.", "Spin–orbit coupling splits a degenerate valence top, and can make the holes' density-of-states mass lighter.", "The remaining notes are on the crystal's structure and ground state.", "The gap of a halide in r²SCAN+rVV10 is typically 25 to 35% too narrow, by our tests."], "caution": "Some of these results are doubtful; see the notes after them.", "structure": {"cell": {"a": 7.825, "c": 9.592}, "sites": [["Cs", "1a", 0, 0, 0], ["Cs", "2d", "1/3", "2/3", 0.3335], ["Sr", "2d", "1/3", "2/3", 0.8263], ["Ca", "1b", 0, 0, 0.5], ["Cl", "3e", 0.5, 0, 0], ["Cl", "6i", 0.162, 0.838, 0.6606]], "relaxed_in": "r²SCAN+rVV10", "starting_structure": "a calculated one from the Alexandria database"}, "values": {"electron_mass_mₑ": 0.42, "electron_density_of_states_mass_mₑ": 0.41, "effective_density_of_conduction_states_at_300_K_per_cm3": 6.6e+18, "conduction_bottom_at": "Γ", "distance_to_the_next_conduction_band_eV": 0.44, "hole_mass_mₑ": 2.8, "hole_masses_by_direction_mₑ": {"in the ab plane": 2.8, "along c": 2.8}, "hole_density_of_states_mass_mₑ": 9.6, "effective_density_of_valence_states_at_300_K_per_cm3": 7.5e+20, "valence_top_at": "A", "distance_to_the_next_valence_band_eV": 0.0}, "ground_state": {"method": "r²SCAN+rVV10", "program": "dft", "energy_above_hull_meV_per_atom": 24, "magnetic_order": "none"}, "notes_on_the_results": {"notes": ["Three bands meet at the valence top, to within 5 meV.", "A check of the slopes at some points suggests that the interpolation makes the holes about 8% too heavy."]}, "run_times": {"this_property": ["r²SCAN+rVV10 single point with band energies, 5 runs (15 atoms, 18 k-points): from 6 s (bands at 20 k-points) to 34 s (bands at 320 k-points) on 16 vCPUs (Intel Xeon), summing to 1.7 min.", "BoltzTraP2, band interpolation and Boltzmann transport (15 atoms, 13 bands, 238 irreducible k-points): 6 s on 4 vCPUs (Intel Xeon).", "Together these used 28 vCPU-minutes."]}}